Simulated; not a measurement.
{"formula": "BaLaCuTeS2", "space_group": "Cmcm", "property": "lattice thermal conductivity", "of": {"temperature_K": 300}, "method": {"name": "harmonic phonons by finite displacements in r²SCAN+rVV10", "program": "Our DFT code for the forces and phonopy 4.13 for the interpolation, with our own scripts for the force constants and sums", "known_error": "In our tests of r²SCAN, 11 of 136 crystals with a measured structure had an imaginary mode, and in 7 crystals whose lowest mode was at 20i to 73i cm⁻¹, VASP's lay within 9 cm⁻¹ of it."}, "notes": ["Wavevectors q are in the reciprocal axes of the conventional cell. After ≡ comes the shortest equivalent one.", "The values leave out spin–orbit coupling.", "The remaining notes are on the crystal's structure and ground state.", "r²SCAN+rVV10 puts Cu's and Ag's filled d levels too high, so such a compound's gap is typically 0.6 to 1.1 eV too narrow, and can close."], "values": {"conductivity_W_per_m_K": null}, "structure": {"cell": {"a": 4.226, "b": 14.329, "c": 11.583}, "sites": [["Ba", "4c", 0, 0.2204, 0.25], ["La", "4a", 0, 0, 0], ["Cu", "4c", 0, 0.5228, 0.25], ["Te", "4c", 0, 0.9098, 0.25], ["S", "8f", 0, 0.3813, 0.587]], "relaxed_in": "r²SCAN+rVV10", "starting_structure": "a calculated one from the Open Quantum Materials Database"}, "ground_state": {"method": "r²SCAN+rVV10", "program": "our DFT code", "energy_above_hull_meV_per_atom": 66, "magnetic_order": "none"}, "notes_on_the_results": {"notes": ["No conductivity was calculated, since the Boltzmann equation needs every phonon to be real.", "There are imaginary modes at 2 of the 6 wavevectors that were calculated. The lowest calculated mode is 22i cm⁻¹ at the zone-boundary point q = (1, 0, 0) ≡ (0, 1, 0). It has 38% of its kinetic energy on Ba, 23% on La, 15% on S, 14% on Te and 10% on Cu, and moves the atoms mostly along c. So the crystal would probably distort at 0 K, unless zero-point motion prevents it. Heat can make such a structure stable, which harmonic phonons can't show."]}, "run_times": {"this_property": ["Our DFT code, r²SCAN+rVV10 single point (12 atoms, 96 k-points): 22 s on 4 vCPUs (Intel Xeon).", "Our DFT code, r²SCAN+rVV10 single point, 55 runs: from 9 s (12 atoms, 96 k-points) to 43 s (24 atoms, 48 k-points) on 16 vCPUs (AMD EPYC), summing to 27 min.", "Our DFT code, r²SCAN DFPT permittivity and Born charges with their ground state (12 atoms, 80 k-points, 240-point k-mesh for the density and further k-points of its own for the field's response): 93 s on 16 vCPUs (AMD EPYC).", "phonopy, phonon spectrum and thermal properties from given force constants (12 atoms): 3 s on 4 vCPUs (AMD EPYC).", "phonopy, phonon density of states from given force constants (12 atoms): 2 s on 4 vCPUs (AMD EPYC).", "Together these used 7.5 vCPU-hours."]}}